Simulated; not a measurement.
{"formula": "BaCo2S3", "space_group": "Cmcm", "property": "refractive index and optical absorption", "method": {"name": "r²SCAN by independent particles, moved to HSE06's gap, without excitons, local fields, phonons or spin–orbit coupling", "program": "dft", "known_error": "We have no test on magnets, and in our tests on 54 other crystals with direct gaps over 1.2 eV, it missed the refractive index measured below the gap by 3% on average."}, "notes": ["HSE06 can open a false gap in a magnetic chalcogenide, pnictide or intermetallic compound of V, Cr, Fe, Co or Ni that is really a metal, or make a real gap far too wide: in one of our tests three times the measured one.", "The onsets share the error of HSE06's gap. In our tests on 44 magnetic insulators of 3d metals, HSE06 missed the measured gap, mostly an edge of absorption, by 0.7 eV on average, and was usually too wide.", "The remaining notes are on the crystal's structure and ground state.", "r²SCAN's large moments can open a gap in a chalcogenide or pnictide of Fe, Co or Ni that is really a metal, as FeSe is, though a real gap may also be over twice as wide.", "r²SCAN can choose the wrong magnetic order, or give one to a crystal that really has none."], "caution": "Some of these results are doubtful; see the notes after them.", "values": {"refractive_index_at_long_wavelengths": 2.55, "electronic_permittivity": 6.51, "refractive_index_at_589_nm": 2.91, "refractive_index_at_589_nm_by_polarisation": {"along a": 2.95, "along b": 2.58, "along c": 3.16}, "birefringence_at_long_wavelengths": 0.36, "birefringence_at_589_nm": 0.575, "abbe_number": null, "onset_of_direct_absorption_at_1_per_μm_eV": 2.44, "onset_above_band_gap_eV": 0.55, "onset_of_direct_absorption_at_10_per_μm_eV": 2.54, "direct_absorption_at_589_nm_per_μm": 0, "efficiency_of_an_ideal_solar_cell_0.5_μm_thick_by_direct_absorption_percent": 10.0}, "structure": {"cell": {"a": 8.892, "b": 11.063, "c": 5.395}, "sites": [["Ba", "4c", 0, 0.1873, 0.25], ["Co", "8e", 0.3411, 0, 0], ["S", "4c", 0, 0.6096, 0.25], ["S", "8g", 0.209, 0.8803, 0.25]], "relaxed_in": "r²SCAN", "starting_structure": "a calculated one from the Alexandria database"}, "ground_state": {"method": "r²SCAN", "program": "dft", "energy_above_hull_meV_per_atom": 55, "magnetic_order": "antiferromagnetic", "kind_of_order_is_decided_in_this_method": false}, "notes_on_the_results": {"notes": ["Every transition is moved up by 1.78 eV, which makes the least direct gap 2.44 eV, as in HSE06. The band gap in HSE06 is 1.89 eV, and without phonons nothing is absorbed between the two.", "The transition across r²SCAN's least direct gap is weak: its Kane energy 2|p|²/m is 0.23 eV, as a mean over polarisations (0.70 along a, 0.00 along b and 0.00 along c). The first transition at that point whose mean Kane energy is 1 eV or more lies 2.27 eV higher. But absorption is strong just above that gap, so the transition across the least direct gap doesn't describe the edge.", "The polarisations' onsets lie close together: their spread, from where one reaches 1 per μm to where all do, is 0.02 eV.", "Up to 9 eV, the mean ε₂, smoothed, has peaks of 7.4 at 2.9 eV, 5.7 at 4.4 eV and 5.3 at 7.2 eV.", "The mean index rises by 0.7335 from 656 to 486 nm, for an Abbe number of 2.6, which doesn't count, since the crystal absorbs at or near those wavelengths.", "Sunlight (AM1.5G) offers 17.2 mA/cm² above the band gap of 1.89 eV, of which a film 500 nm thick on a mirror, with no reflection at its front, absorbs 6.9 by direct transitions. With only the radiative loss of a perfect absorber with that gap, a film's efficiency would be 10.0%. With so indirect a gap a real film also absorbs with a phonon's help, as silicon does, and could be far more efficient. That is as uncertain as the absorption near the edge.", "The shift exceeds the gap that it corrects, so the strength of the absorption near the edge is uncertain. Where that absorption is strong, the index is uncertain too, even at long wavelengths. In a magnet one shift for all transitions is crude, and those within an ion's own shell, which colour many such crystals, are missing. Its magnetic order, with its orbitals, has less symmetry than the given structure, and so adds to any difference between polarisations. Domains, or warmth, would average that part out.", "The order of its spins splits polarisations that the given structure makes alike, so the spread of the onsets is unsure, and the birefringence may owe something to that order.", "The remaining notes are on the crystal's structure and ground state.", "The magnetic order is undecided, since the runs disagree on how the lowest states rank.", "In its magnetic order, a distortion strains the crystal by up to 0.3% and shifts atoms by up to 0.05 Å, which is averaged out in the structure that is given."]}, "run_times": {"this_property": ["HSE06 single point with band energies (24 atoms, 12 k-points, bands at 6 k-points, spin-polarised): 1.8 min on 16 vCPUs (AMD EPYC).", "r²SCAN single point with independent-particle optics, 2 runs (24 atoms, 80 k-points, spin-polarised): 91 s (1 k-point for the optics, 95 empty bands) and 45 min (160 empty bands) on 16 vCPUs (AMD EPYC).", "Together these used 13 vCPU-hours."]}}